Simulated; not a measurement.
{"formula": "Co2CuGe", "space_group": "I4/mmm", "property": "magnetic moments under pressure", "method": {"name": "r²SCAN, from cells of slightly less and more volume with the shape and atoms relaxed, at 0 K", "program": "dft", "known_error": "In our tests of r²SCAN on three strongly magnetic metals, the net moment's fall with pressure was within 12% of the measured one in two of them, but three times too small in YFe₂, and in 29 crystals whose d ln m/d ln V was 1 or more, another meta-GGA found no magnetic order in half, and typically differed by a factor of two in the rest."}, "notes": ["The remaining notes are on the crystal's structure and ground state.", "r²SCAN puts the magnetic metals Cr, Fe and Co too low in energy beside many of their compounds, so one that has been made can seem unstable, most of all where that element is among its competing phases.", "r²SCAN can give a metal moments that are too large, or that the real one lacks, and can choose the wrong order."], "structure": {"cell": {"a": 3.92, "c": 5.914}, "sites": [["Co", "4d", 0, 0.5, 0.25], ["Cu", "2a", 0, 0, 0], ["Ge", "2b", 0, 0, 0.5]], "relaxed_in": "r²SCAN", "starting_structure": "a calculated one from the Alexandria database"}, "values": {"log_moment_slope_with_log_volume": 2.79, "hydrostatic_bulk_modulus_GPa": 170}, "ground_state": {"method": "r²SCAN", "program": "dft", "energy_above_hull_meV_per_atom": 113, "magnetic_order": "antiferromagnetic"}, "notes_on_the_results": {"notes": ["With 2% less and more volume (steps of 0.02 in ln V), and the shape and atoms relaxed, in the same magnetic order, the pressure changes by +3.60 and −3.20 GPa, which is a bulk modulus of 170 GPa. Each 1% of volume changes a by 0.30% and c by 0.40%.", "The integral of the spin density's size, which is 0.64 μB per atom, changes by −5.69% when squeezed and by +5.47% when stretched, so d ln m/d ln V is 2.79.", "The remaining notes are on the crystal's structure and ground state.", "The crystal's relaxation began in space group Fm-3m with 4 atoms in the primitive cell, and didn't keep that symmetry."]}, "run_times": {"this_property": ["r²SCAN relaxation in a fixed cell, 5 runs (8 atoms, 972 k-points, spin-polarised, 1 step): 8 to 17 s each on 16 vCPUs, summing to 51 s."]}}